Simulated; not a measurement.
{"formula": "WNi2Zn", "space_group": "P4/mmm", "property": "electric field gradients and quadrupole couplings", "method": {"name": "r²SCAN", "program": "our DFT code", "known_error": "In our tests on 74 crystals, 83 quadrupole couplings of various elements lay typically 10% from the measured ones, and within 25% four times in five, though small ones can be far off."}, "notes": ["The gradients are for atoms at rest. Vzz is the tensor's principal value of largest size. A coupling is the size of eQVzz/h, for the isotope's tabulated quadrupole moment Q (Stone, IAEA, INDC(NDS)-0833, 2021).", "Spin–orbit coupling is left out, which can move the gradients at and beside W. In our tests it moved some heavy elements' by next to nothing, and Bi's in Bi₂Se₃ by over half.", "The gradient at Ni is less sure than the known error says. In our repeats of gradients over 0.3 × 10²¹ V/m² that passed our other checks, our DFT code's and VASP's sizes differed by over a quarter at 17 of 48 sites of Ni and 12 of 44 of Ir, against 4% of all others.", "We haven't compared a gradient at W with measurement, so the known error doesn't cover it."], "caution": "Some of these results are doubtful; see the notes after them.", "values": {"sites": {"W": {"Vzz_1e21_V_per_m2": -0.18, "asymmetry": 0.0}, "Ni": {"Vzz_1e21_V_per_m2": 0.33, "asymmetry": 0.0, "isotope": "61Ni", "quadrupole_coupling_size_MHz": 1.3, "highest_NQR_line_MHz": 0.65}, "Zn": {"Vzz_1e21_V_per_m2": -0.23, "asymmetry": 0.0, "Vzz_axis": "along c", "isotope": "67Zn", "quadrupole_coupling_size_MHz": 0.667, "highest_NQR_line_MHz": 0.2}}}, "structure": {"cell": {"a": 2.655, "c": 6.992}, "sites": [["W", "1a", 0, 0, 0], ["Ni", "2h", 0.5, 0.5, 0.2623], ["Zn", "1b", 0, 0, 0.5]], "relaxed_in": "r²SCAN", "starting_structure": "a calculated one from the Alexandria database"}, "ground_state": {"method": "r²SCAN", "program": "our DFT code", "energy_above_hull_meV_per_atom": 58, "magnetic_order": "none"}, "notes_on_the_results": {"notes": ["At W and Ni, a coarser mesh of k-points may change the gradient by up to a quarter, or by 0.04 × 10²¹ V/m² where it is small."]}, "run_times": {"this_property": ["Our DFT code, r²SCAN single point with electric field gradients (4 atoms, 19,404 k-points): 16 s on 16 vCPUs (AMD EPYC).", "Our DFT code, r²SCAN single point with electric field gradients (4 atoms, 7,744 k-points): 28 s on 4 vCPUs (AMD EPYC).", "Together these used 6.1 vCPU-minutes."]}}